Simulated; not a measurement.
{"formula": "Zr3O3N2", "space_group": "Cmcm", "property": "Seebeck coefficient against doping and temperature", "of": {"carriers": "holes"}, "method": {"name": "Boltzmann equation at a constant relaxation time, on HSE06's bands with spin–orbit coupling, as our own script fitted them to its levels and r²SCAN's", "program": "The DFT code and BoltzTraP2 26.3.1", "known_error": "In our only tests with gaps over 1 eV in r²SCAN, on three oxides and TiCoSb, whose gaps reach 2.2 eV, it fell short of all 14 measured coefficients, typically by a third. Our checks add no k-points between the lines that a note describes, so a value can occasionally be off by several times what they show, above all where many bands cross near an edge, as in a supercell."}, "notes": ["Each mass is that of one parabolic band with as many holes and the same conductivity or Seebeck coefficient.", "The values without an axis are for grains of all orientations side by side.", "While one sign of carrier conducts, the coefficient depends on how the relaxation time changes with energy, and not on its length. The second set of values has scattering in proportion to the density of states, which in doped crystals missed measurements by more, nearly always falling short, and sometimes had the wrong sign.", "Doping only moves the Fermi level in the static crystal's bands, which is crude at 10²¹ per cm³. Phonon drag and polarons are left out, and whether the crystal can be so doped or so heated isn't calculated.", "The remaining notes are on the crystal's structure and ground state.", "The gap in r²SCAN is typically 20 to 30% too narrow, by our tests."], "caution": "Some of these results are doubtful; see the notes after them.", "values": {"net_doping_per_cm3": [1e+18, 1e+19, 1e+20, 1e+21], "seebeck_coefficient_microvolt_per_K": {"300 K": [644, 447, 258, 117], "600 K": [765, 567, 370, 189], "900 K": [816, 617, 420, 227]}, "seebeck_coefficient_with_scattering_by_density_of_states_microvolt_per_K": {"300 K": [558, 361, 172, 34], "600 K": [678, 480, 285, 120], "900 K": [752, 554, 358, 178]}, "seebeck_coefficient_by_axis_microvolt_per_K": {"a": {"300 K": [642, 445, 257, 117], "600 K": [767, 568, 373, 192], "900 K": [818, 620, 422, 230]}, "b": {"300 K": [636, 439, 249, 94], "600 K": [741, 543, 346, 164], "900 K": [802, 604, 407, 218]}, "c": {"300 K": [658, 461, 272, 125], "600 K": [768, 570, 373, 187], "900 K": [811, 612, 414, 219]}}, "conductivity_over_relaxation_time_1e18_per_ohm_m_s": {"300 K": [0.027, 0.27, 2.6, 20], "600 K": [0.019, 0.19, 1.8, 16], "900 K": [0.015, 0.15, 1.5, 14]}, "conductivity_over_relaxation_time_by_axis_1e18_per_ohm_m_s": {"a": {"300 K": [0.058, 0.58, 5.6, 42], "600 K": [0.041, 0.41, 4.0, 36], "900 K": [0.034, 0.34, 3.3, 31]}, "b": {"300 K": [0.0077, 0.077, 0.73, 5.3], "600 K": [0.0047, 0.047, 0.46, 3.8], "900 K": [0.0035, 0.035, 0.34, 3.1]}, "c": {"300 K": [0.014, 0.14, 1.4, 12], "600 K": [0.011, 0.11, 1.1, 9.6], "900 K": [0.0087, 0.087, 0.86, 8.1]}}, "fermi_level_below_the_valence_band_top_eV": {"300 K": [-0.12, -0.06, 0.0, 0.09], "600 K": [-0.33, -0.21, -0.09, 0.05], "900 K": [-0.55, -0.37, -0.19, 0.0]}, "conductivity_mass_in_electron_masses": {"300 K": [1.1, 1.1, 1.1, 1.4], "600 K": [1.5, 1.5, 1.5, 1.7], "900 K": [1.8, 1.8, 1.9, 2.0]}, "seebeck_mass_in_electron_masses": {"300 K": [3.2, 3.2, 3.4, 4.3], "600 K": [4.1, 4.1, 4.1, 4.4], "900 K": [4.0, 4.0, 4.0, 4.0]}, "highest_power_factor_over_relaxation_time_1e10_W_per_m_K2_s": {"300 K": 27, "600 K": 59, "900 K": 73}, "doping_at_that_power_factor_per_cm3": {"300 K": 1e+21, "600 K": 1e+21, "900 K": 1e+21}, "seebeck_coefficient_at_that_power_factor_microvolt_per_K": {"300 K": 117, "600 K": 189, "900 K": 227}, "gap_of_these_bands_eV": 4.08}, "structure": {"cell": {"a": 4.048, "b": 10.643, "c": 10.646}, "sites": [["Zr", "4c", 0, 0.1909, 0.25], ["Zr", "8f", 0, 0.1434, 0.5577], ["O", "4c", 0, 0.753, 0.25], ["O", "8f", 0, 0.0436, 0.1156], ["N", "8f", 0, 0.2987, 0.0789]], "relaxed_in": "r²SCAN", "starting_structure": "a calculated one from the Materials Project"}, "ground_state": {"method": "r²SCAN", "program": "dft", "energy_above_hull_meV_per_atom": 7, "magnetic_order": "none"}, "notes_on_the_results": {"notes": ["The bands are r²SCAN's, corrected by a fit to HSE06's own levels at 41 k-points. Near the edges the fit misses a point that is left out of it by about 6 meV, on average.", "The bands have a gap of 4.08 eV, against a gap of 3.26 eV in r²SCAN with spin–orbit coupling.", "Within 0.3 eV of their top, the valence bands have maxima at a point near k = (0.24, 0.99, 0) (2 valleys), at Γ (one valley, 0.01 eV lower), at Γ (one valley, 0.11 eV lower), at a point near k = (0.22, 0.99, 0.5) (2 valleys, 0.13 eV lower) and further off at other points. Here k is in the reciprocal axes of the conventional cell. Valleys with a barrier of under 15 meV between them count as one. Where two bands cross, the interpolation can make the crossing look like a valley.", "The sums count the calculated bands' states within 1.2 eV of the band edges, with BoltzTraP2's limit on the Fermi function's argument (fd._FD_XMAX) set to 60. For the second set, our script finds the mean squared velocity at each energy in bins of 0.005 meV, on up to eight randomly shifted k-meshes.", "BoltzTraP2 interpolated the bands from 589 k-points that symmetry leaves distinct, and misses further points near the edges by about 1 meV. The crystal's lattice planes lie up to 10.6 Å apart, so each k-point near a band edge was put on a line of 12 across the zone, at right angles to those planes. As a check, the sums were repeated with lines of half as many, and with a Fourier series that is smoother from one line to the next, each time with other random shifts. That changes the given tables of Seebeck coefficients and conductivities by 3% or less, with a coefficient's size taken as at least 86 μV/K and at most 500.", "The highest power factor is sought among the dopings of 10¹⁷ to 10²¹ per cm³ that give the coefficient the carriers' own sign, and leave the Fermi level within 0.5 eV of the gap. At 300, 600 and 900 K it is still rising at one of those limits."]}, "run_times": {"this_property": ["r²SCAN+SOC single point with band energies, 7 runs (16 atoms, 48 k-points): from 9 s (bands at 3 k-points) to 36 s (bands at 96 k-points) on 16 vCPUs (AMD EPYC), summing to 2.5 min.", "Gaussian-process model of a hybrid's correction to the bands, 3 runs: 2 s each on 4 vCPUs (AMD EPYC), summing to 6 s.", "HSE06+SOC single point with band energies, 2 runs (16 atoms, 24 k-points, light settings): 93 s (bands at 12 k-points) and 2.4 min (bands at 18 k-points) on 16 vCPUs (AMD EPYC).", "r²SCAN+SOC single point with band energies, 3 runs (16 atoms, 48 k-points): from 25 s (bands at 95 k-points) to 1.8 min (bands at 96 k-points) on 16 vCPUs (Intel Xeon), summing to 2.7 min.", "BoltzTraP2, band interpolation and Boltzmann transport, 3 runs (16 atoms, 12 bands): from 19 s (589 irreducible k-points) to 28 s (418 irreducible k-points) on 4 vCPUs, summing to 71 s.", "BoltzTraP2, band interpolation and search for valleys (16 atoms, 12 bands, 309 irreducible k-points): 5 s on 4 vCPUs (AMD EPYC).", "Together these used 2.5 vCPU-hours."]}}